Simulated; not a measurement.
{"formula": "Rb8OBr3Cl3", "space_group": "R-3m", "property": "effective masses", "method": {"name": "r²SCAN+rVV10 without spin–orbit coupling or phonons, as the bare bands' conductivity masses, averaged over each edge's carriers at 300 K", "program": "The DFT code and BoltzTraP2 26.3.1", "known_error": "We have no test on bands as narrow as its holes', whose masses depend strongly on the functional, and whose real carriers often hop as small polarons, while in our tests the electrons' masses of 12 semiconductors were 8% off HSE06's."}, "notes": ["A carrier's mass is the harmonic mean over directions.", "The distance to the next band is the least at one k-point, among the states within 0.1 eV of the edge.", "A density-of-states mass gives the effective density of states at 300 K, and can lie under the conductivity mass where a band isn't parabolic.", "Values are capped at 50 mₑ. A heavier mass is only rough, and the interpolation's noise can make it far too light.", "The remaining notes are on the crystal's structure and ground state.", "The gap in r²SCAN+rVV10 is typically 20 to 30% too narrow, by our tests."], "structure": {"cell": {"a": 9.295, "c": 23.417}, "sites": [["Rb", "6c", 0, 0, 0.2543], ["Rb", "18h", 0.1408, 0.8592, 0.0668], ["O", "3a", 0, 0, 0], ["Br", "9d", 0.5, 0, 0.5], ["Cl", "9e", 0.5, 0, 0]], "relaxed_in": "r²SCAN+rVV10", "starting_structure": "a calculated one from the Alexandria database"}, "values": {"electron_mass_mₑ": 0.53, "electron_masses_by_direction_mₑ": {"in the ab plane": 0.52, "along c": 0.54}, "electron_density_of_states_mass_mₑ": 0.52, "effective_density_of_conduction_states_at_300_K_per_cm3": 9.3e+18, "conduction_bottom_at": "Γ", "distance_to_the_next_conduction_band_eV": 1.51, "hole_mass_mₑ": "over 50", "hole_masses_by_direction_mₑ": {"in the ab plane": "over 50", "along c": "over 50"}, "hole_density_of_states_mass_mₑ": 40, "effective_density_of_valence_states_at_300_K_per_cm3": 6.3e+21, "valence_top_at": "Γ", "distance_to_the_next_valence_band_eV": 0.0}, "ground_state": {"method": "r²SCAN+rVV10", "program": "dft", "energy_above_hull_meV_per_atom": 27, "magnetic_order": "none"}, "notes_on_the_results": {"notes": ["Holes, whose edge lies at Γ: 450 mₑ in the ab plane and 350 along c, with a harmonic mean of 410. Their density-of-states mass, with all bands and valleys, is 39.8 mₑ. At the edge's own wavevector, the next band lies 0.01 eV lower. Among the states within 0.1 eV of the edge, that vertical distance falls to zero."]}, "run_times": {"this_property": ["r²SCAN+rVV10 single point with band energies, 5 runs (15 atoms, 16 k-points): from 7 s (bands at 16 k-points) to 27 s (bands at 320 k-points) on 16 vCPUs (AMD EPYC), summing to 74 s.", "r²SCAN+rVV10 single point with band energies (15 atoms, 16 k-points, bands at 1 k-point): 8 s on 4 vCPUs (AMD EPYC).", "BoltzTraP2, band interpolation and Boltzmann transport (15 atoms, 4 bands, 93 irreducible k-points): 3 s on 4 vCPUs (AMD EPYC).", "Together these used 20 vCPU-minutes."]}}